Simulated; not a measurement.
{"formula": "Sr2MgMoO6", "space_group": "I4/m", "property": "point defect", "of": {"defect": "Mg on Sr's site"}, "method": {"name": "DD-RSH-CAM supercell at one k-point, with the atoms held where r²SCAN left them after a search in PBEsol, and corrected for its size", "program": "VASP 6.6.1, with our DFT code for the band gap and the permittivities, and pydefect 0.10.1 for the correction"}, "notes": ["Charges from +2 to −2 were calculated, in a supercell of 60 atoms whose images lie 9.6 Å apart. There, at one mean-value k-point, away from Γ, VASP relaxed 19 defect structures with PBEsol, and then, with r²SCAN, the best at each charge that the defect held. A relaxation stops, often at its first step in the second functional, once it is predicted to gain under 4 meV more in the first or 8 meV in the second, and that gain is counted. One that runs out of steps may have up to 50 meV left. The size correction (after Kumagai and Oba) uses a static permittivity of 21 to 25 by axis.", "VASP then ran DD-RSH-CAM on four of the defect's structures and on the perfect cell, with the atoms held. Those are the states that were stable in r²SCAN or might become so, and the hybrid hasn't tested any other charge. The valence-band top is the perfect cell's highest level, moved by r²SCAN's step from its k-point to the true top, and the gap of 4.6 eV is DD-RSH-CAM's by our DFT code. DD-RSH-CAM's share of exact exchange falls from 100% at short range to 23% at long range, which is the inverse of the crystal's electronic permittivity, and is half way between at 0.3 Å. Where a band edge is made of d levels whose shell isn't full, DD-RSH-CAM's gap can be far too wide: by 1 to 3 eV in the monoxides from MnO to NiO (Liu et al., 2020, J. Phys.: Condens. Matter 32, 015502). In our tests it is 0.7 eV too wide in TiO₂, whose shell is empty, and in LiCoO₂, whose cobalt has no moment, it is 6.5 eV where HSE06 gives 4.2.", "An electron that might trap itself beside it wasn't sought. This Mg has no valence electron left to give once the defect's charge is 0, so at +2 the further holes are on the host's atoms. Only the nearest neighbours are listed, so longer bonds may be left out.", "The remaining notes are on the crystal's structure and ground state.", "A measured crystal that otherwise matches it is reported with a distortion to a lower symmetry, which the calculated one lacks.", "The gap in r²SCAN is typically 20 to 30% too narrow, by our tests."], "caution": "Some of these results are doubtful; see the notes after them.", "structure": {"cell": {"a": 5.559, "c": 7.959}, "sites": [["Sr", "4d", 0, 0.5, 0.25], ["Mg", "2a", 0, 0, 0], ["Mo", "2b", 0, 0, 0.5], ["O", "4e", 0, 0, 0.259], ["O", "8h", 0.2239, 0.2946, 0]], "relaxed_in": "r²SCAN", "starting_structure": "a measured one from the Crystallography Open Database"}, "values": {"host_band_gap_eV": 4.63, "stable_charges": [2, 0], "transition_levels": [{"charges": "+2/0", "above_valence_band_eV": 1.75, "below_conduction_band_eV": 2.89}]}, "ground_state": {"method": "r²SCAN", "program": "our DFT code", "energy_above_hull_meV_per_atom": 0, "magnetic_order": "none"}, "notes_on_the_results": {"notes": ["As the Fermi level rises through the gap, the defect's charge goes from +2 to 0. (+2/0) lies 1.75 eV above the valence-band top and 2.89 eV below the conduction-band bottom. It takes more than one electron at once (negative U), and there the charge +1 lies 0.22 eV higher. No negative state was found to be stable in the gap.", "Counting from the valence-band top, the study from r²SCAN's energies, in HSE06's gap of 3.5 eV, has (+2/0) at 0.79 eV. That puts (+2/0) 2.76 eV below HSE06's conduction-band bottom.", "At a charge of 0, it has 6 O at 2.07 to 2.70 Å, where Sr had 12 O at 2.61 to 3.00 Å (of which 6 O are now 3.31 to 3.55 Å away), and lies 0.8 Å off the site. At a charge of +2, it has 8 O at 2.08 to 2.93 Å, where Sr had 12 O at 2.61 to 3.00 Å (of which 4 O are now 3.24 to 3.46 Å away), and lies 0.6 Å off the site, and one O atom has moved 1.5 Å off its site, and two O have formed a bond of 1.50 Å.", "At a charge of +1, DD-RSH-CAM leaves a force of 1.1 eV/Å, net of any in the perfect cell, on an atom of a localised state that misses being stable by 0.22 eV, so that state might gain up to some tenths of an eV by relaxing.", "In the study in r²SCAN, but for the move of the valence-band top to HSE06's, the last hole at a charge of +2 is bound hardly more deeply, if at all, than one that traps itself in the perfect crystal, which gains 0.55 eV with its self-interaction avoided. So it may belong or pass to the host, and that charge may not be stable.", "The remaining notes are on the crystal's structure and ground state.", "The crystal's relaxation began in space group P-1 with 10 atoms in the primitive cell, and ended within 0.03 Å of the higher symmetry of space group I4/m."], "on_the_method": {"known_error": "This sort of defect wasn't checked systematically, but donors' levels deeper than 0.1 eV were 0.4 eV from measured ones on average, and anion vacancies' 0.2 eV."}}, "run_times": {"this_property": ["Our DFT code, r²SCAN DFPT permittivity and Born charges with their ground state (10 atoms, 5×5×5 k-mesh, further k-points of its own for the field's response): 16 s on 16 vCPUs (AMD EPYC).", "Our DFT code, RPA@r²SCAN dielectric matrix at one q-point with its ground state (10 atoms, 4 k-points, 1,104 empty bands, 150 eV screening cutoff): 11 s on 16 vCPUs (AMD EPYC).", "Our DFT code, DD-RSH-CAM single point (10 atoms, 4×4×4 k-mesh): 43 s on 16 vCPUs (AMD EPYC).", "Our DFT code, DD-RSH-CAM's screened stand-in single point with band energies (10 atoms, 4×4×4 k-mesh, bands at 1 k-point): 52 s on 16 vCPUs (AMD EPYC).", "Our DFT code, r²SCAN single point (10 atoms, 4×4×4 k-mesh): 7 s on 4 vCPUs (AMD EPYC).", "Our DFT code, r²SCAN single point (10 atoms, 7×7×7 k-mesh): 10 s on 16 vCPUs (AMD EPYC).", "Our DFT code, HSE06 single point with band energies (10 atoms, 4×4×4 k-mesh, bands at 1 k-point): 35 s on 16 vCPUs (AMD EPYC).", "Our DFT code, r²SCAN single point with band energies (10 atoms, 210 k-points, bands at 4 k-points): 16 s on 4 vCPUs (AMD EPYC).", "Our DFT code, r²SCAN DFPT Γ-point phonons, permittivity and Born charges with their ground state (10 atoms, 5×5×5 k-mesh, further k-points of its own for the field's response): 34 s on 16 vCPUs (AMD EPYC).", "pydefect, finite-size charge corrections, 34 runs: 2 to 4 s each on 4 vCPUs (AMD EPYC), summing to 96 s.", "Its runs, timed or not, include those on the perfect crystal, and the semilocal search for the defect's structures."]}}